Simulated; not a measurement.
{"formula": "BaPdAgSn2", "space_group": "P4/nmm", "property": "optical response and colour of a metal", "method": {"name": "r²SCAN", "program": "dft", "known_error": "In our tests on 21 metals, its reflectance near 633 nm missed the measured one by 4 percentage points in the median, but by 19 to 28 in copper, TiN and AuAl₂, and in an earlier test by 38 in VN."}, "notes": ["The spectrum is that of independent particles, without local fields or spin–orbit coupling. The free electrons' damping isn't calculated, but taken as 0.1 eV. The transitions between bands are smeared by 0.1 eV, and their lifetimes, which would smooth peaks and dips, are left out.", "A reflectance is a flat surface's at normal incidence, and the colour is that of its mirror reflection in daylight. They and ε are means over polarisations. The film is free-standing and has that mean ε, and the sunlight is AM1.5G. The sphere is far smaller than the wavelength, and a value for a range is a mean over photon energy. The dip is the lowest clear local minimum from 390 to 750 nm, and its place is only rough.", "r²SCAN puts the filled d bands of Ag too high, so any transitions from them begin too low, in a true metal by some tenths of an eV.", "The lowest plasmon is taken as the first energy at which ε₁ rises through zero with an ε₂ under 2, or under 5 if that zero is sharp. The strongest peak of energy loss can lie far higher. Over 8 eV ε₁ often grazes zero, so the plasmon can be many eV wide, and another zero could have counted. Its energy hasn't been tested against measurement."], "values": {"unscreened_plasma_energy_of_free_electrons_eV": 4.72, "least_unscreened_plasma_energy_over_polarisations_eV": 3.84, "polarisation_of_plasmon_and_onset": "across c", "lowest_plasmon_eV": 10.95, "interband_onset_eV": null, "reflectance_percent": {"450 nm": 35, "550 nm": 61, "633 nm": 64, "650 nm": 64}, "permittivity_at_633_nm": {"ε1": -8.5, "ε2": 11}, "dip_in_reflectance": {"wavelength_nm": 400, "reflectance_percent": 27}, "interband_ε2": {"0.5 eV": 47, "0.75 eV": 34, "1 eV": 27, "1.25 eV": 21, "1.5 eV": 18, "2 eV": 11, "3 eV": 5.2, "5 eV": 6.3}, "plasmonic_quality_−ε1/ε2_at_633_nm": 0.75, "colour_CIELAB": {"L*": 82, "a*": -4, "b*": 24, "C*": 24}, "sunlight_absorbed_by_an_opaque_piece_percent": 38, "daylight_through_a_10_nm_film_percent": 45, "width_of_hyperbolic_range_eV": 0.0, "absorption_of_a_small_sphere_in_water_um2_per_um3": {"400 to 700 nm": 33, "700 to 1350 nm": 6.0}, "mean_interband_ε2_from_800_to_2500_nm": 28}, "structure": {"origin_choice": 2, "cell": {"a": 4.807, "c": 11.037}, "sites": [["Ba", "2c", 0.25, 0.25, 0.2484], ["Pd", "2c", 0.25, 0.25, 0.618], ["Ag", "2a", 0.75, 0.25, 0], ["Sn", "2b", 0.75, 0.25, 0.5], ["Sn", "2c", 0.25, 0.25, 0.8634]], "relaxed_in": "r²SCAN", "starting_structure": "a calculated one from the Open Quantum Materials Database"}, "ground_state": {"method": "r²SCAN", "program": "dft", "energy_above_hull_meV_per_atom": 7, "magnetic_order": "none"}, "notes_on_the_results": {"notes": ["The free electrons' plasma energy is 4.72 eV (5.1 across c and 3.8 along c). The plasmon is given for light polarised across c, where the crystal conducts best. That polarisation's ε₁ first rises through zero at 2.88 eV, but with an ε₂ of 6.0 that is too damped to count as a plasmon. The lowest zero that is sharp, or has little loss, is the plasmon at 10.95 eV. By axis, the lowest plasmons are: none under 8 eV (a zero at 2.88 eV is too damped) across c and 2.80 eV along c.", "Up to 8 eV, the mean ε₂ of the transitions between bands has a local peak of 8.0 at 3.6 eV. For light polarised across c, the ε₂ of the transitions between bands is already over 1 at 0.3 eV, the lowest energy that is looked at, so no onset is given. A clear window, in which it stays under 1 just above the plasmon, is looked for only where the plasmon lies under 5 eV.", "At 633 nm, by axis, ε is −7.3 + 13i across c and −11 + 8.9i along c. Depending on the polarisation, it reflects 61% across c and 71% along c, a contrast of 10 points.", "Between 0.5 and 5 eV, a small sphere of it in water absorbs with its most prominent peak at 2.59 eV, where its cross-section for each volume is 56 μm² per μm³ and ε is −2.8 + 3.0i for the polarisation that absorbs most. By 5 eV that cross-section has risen further, to 73. The sphere's plasmon needs ε₁ near −3.5 and a small ε₂.", "From 4.10 eV to 4.27 eV, ε₁ is negative for one polarisation and positive for another, and that is the widest of several such stretches. But to count as hyperbolic it has to be larger in size than ε₂ in both, and no such range is 0.05 eV wide. Within that stretch it comes nearest at 4.24 eV, where ε is −0.22 + 7.5i across c and 0.31 + 8.6i along c."]}, "run_times": {"this_property": ["r²SCAN single point with independent-particle optics (10 atoms, 256 k-points, 128-point k-mesh for the optics, 169 bands, k·p interpolation between the k-points): 62 s on 4 vCPUs (AMD EPYC)."]}}